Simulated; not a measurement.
{"formula": "SrMg5Sn3", "space_group": "Cmcm", "property": "orbital make-up of the electronic states", "method": {"name": "r²SCAN, with Löwdin's projections of the states", "program": "our DFT code", "known_error": "In our tests on 61 crystals, our DFT code and VASP agreed within 0.05 eV on a centre and 1 point on a share nine times in ten, but another choice of orbitals often changes a share by 10 to 60% of itself, and typically moves a centre by 0.1 eV, or by 0.3 for an early metal's d and 0.7 for a metal's p."}, "notes": ["Our DFT code projects the states on free atoms' orbitals, made orthogonal by Löwdin's method, and our own script averages over energy, so counts and shares are approximate.", "A shell's centre is the mean energy of the middle 80% of its filled states, over all its element's atoms, and its marks are the means around their 10% and 90% points. Its count includes its share of the bonds, so a formally empty shell has one too.", "Energies are from the Fermi level, and states are counted down to −17 eV. A shell may have gaps between its marks, so its centre is a mean and needn't be a level. Weight in a distant band can pull a mark far out, and the centre too.", "Densities of states are of both spins, and are converged to about 5%, except beside narrow peaks and in dips. Those at the Fermi level are averaged over about 0.1 eV, so beside a steep edge they take in its tail.", "The rest of the states lies in shells that aren't named, such as most elements' outer s, or in no orbital, as between the atoms. Most metals' empty p shells aren't projected on, so their neighbours' counts and shares take in part of that weight.", "The empty d shell of Sr is projected on for the shares, and not for the counts.", "The d shell of Sr is wide enough to take in part of the neighbours' states, so its weight at the Fermi level can be too high.", "These states are calculated without spin–orbit coupling, which would split Sn 5p."], "values": {"filled_shells": {"Sn 5s": {"electrons_per_atom": 1.7, "centre_eV": -7.56, "lower_mark_eV": -8.7, "upper_mark_eV": -4.0}, "Sn 5p": {"electrons_per_atom": 4.5, "centre_eV": -2.23, "lower_mark_eV": -4.3, "upper_mark_eV": -0.7}}, "states_at_the_fermi_level_per_eV_per_atom": 0.083, "mean_states_per_eV_per_atom_in_ranges_from_the_fermi_level": {"−1.5 to 0 eV": 0.39, "−0.3 to 0 eV": 0.13, "0 to 0.3 eV": 0.082, "0 to 1.5 eV": 0.31}, "shares_at_the_fermi_level_percent": {"Sn 5p": 60, "Sr 4d": 7, "Sn 5s": 1, "the rest": 31}, "states_at_the_fermi_level_per_eV_per_atom_of_its_element": {"Sr 4d": 0.055, "Sn 5s": 0.003, "Sn 5p": 0.15}}, "structure": {"cell": {"a": 4.662, "b": 15.491, "c": 13.537}, "sites": [["Sr", "4c", 0, 0.1375, 0.25], ["Mg", "4a", 0, 0, 0], ["Mg", "8f", 0, 0.1918, 0.5615], ["Mg", "8f", 0, 0.4483, 0.1391], ["Sn", "4c", 0, 0.9018, 0.25], ["Sn", "8f", 0, 0.3756, 0.5591]], "relaxed_in": "r²SCAN", "starting_structure": "a calculated one from the Alexandria database"}, "ground_state": {"method": "r²SCAN", "program": "our DFT code", "energy_above_hull_meV_per_atom": 52, "magnetic_order": "none"}, "notes_on_the_results": {"notes": ["Within 1.5 eV of the Fermi level the density of states, per eV and atom and averaged over about 0.1 eV, is highest (0.58) at +1.40 eV. Within 1.5 eV of the Fermi level it is lowest (0.070) at +0.05 eV."]}, "run_times": {"this_property": ["Our DFT code, r²SCAN single point with density of states, 2 runs (18 atoms, 192 k-points, 1,125-point k-mesh for the density of states): 55 s to 2.9 min each on 16 vCPUs.", "Of these, the runs added for the analysis of the shells (methods run: r²SCAN) used 15 vCPU-minutes.", "Of these, the runs added for the analysis of the Fermi level (methods run: r²SCAN) used 46 vCPU-minutes.", "A calculation may also rest on runs that weren't added for it."]}}